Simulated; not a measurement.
{"formula": "KTlFeCl5", "space_group": "C2/c", "property": "magnetic ground state among collinear orders", "method": {"name": "r²SCAN+U+rVV10 (U = 2.5 eV on Fe)", "program": "dft", "known_error": "On oxides and halides with a U in our tests, it told rightly whether a magnet has a net moment or is an antiferromagnet in 158 of 184, missed measured ordered moments by 0.3 μB on average, and gave an order to 10 of 11 that really have none. Its competing phases and elements may have used any of our builds. Put on one zero, their energies agreed within 0.13 meV per atom in nine of ten, but about one magnetic run in fifty ended in another state."}, "notes": ["The moments are spins alone, and a site's is that within a sphere whose radius is about 0.4 of its atom's shortest bond.", "A label such as Cl2 counts that element's sites, in the structure's order.", "The values with spin–orbit coupling rest on a further run, with no atom moved and the spins started along c. All the others leave it out.", "In our tests on five chlorides and bromides, the gap in r²SCAN with a U was up to 1.5 eV too narrow."], "caution": "Some of these results are doubtful; see the notes after them.", "structure": {"cell": {"a": 10.199, "b": 14.592, "c": 8.953, "beta": 135.47}, "sites": [["K", "4a", 0, 0, 0], ["Tl", "4e", 0, 0.3356, 0.25], ["Fe", "4e", 0, 0.648, 0.25], ["Cl", "4e", 0, 0.1416, 0.25], ["Cl", "8f", 0.1437, 0.2686, 0.6993], ["Cl", "8f", 0.1995, 0.4483, 1.0209]], "relaxed_in": "r²SCAN+U+rVV10 (U = 2.5 eV on Fe)", "starting_structure": "a calculated one from the Alexandria database"}, "values": {"magnetic_order": "antiferromagnetic", "kind_of_order_is_decided_in_this_method": true, "net_moment_μB_per_formula_unit": 0.0, "site_moments_μB": {"Fe": [3.88, -3.88], "Cl2": [0.15, -0.15], "Cl3": [0.13, -0.13]}, "with_spin_orbit": {"sizes_of_spin_moments_μB": {"Fe": 3.88, "Cl": {"from": 0.0, "to": 0.15}}}, "without_it_on_the_same_k_points": {"sizes_of_spin_moments_μB": {"Fe": 3.88, "Cl": {"from": 0.0, "to": 0.15}}}, "list_of_orders": [{"order": "the ground state's order (spins opposed in all of the Fe–Fe pairs at 4.73 Å and all at 6.22 Å)", "energy_meV_per_magnetic_atom": -0.9}, {"order": "spins opposed in half of the Fe–Fe pairs at 4.73 Å and half at 6.22 Å", "energy_meV_per_magnetic_atom": -0.8}, {"order": "spins opposed in none of the Fe–Fe pairs at 4.73 Å and half at 6.22 Å", "energy_meV_per_magnetic_atom": -0.8}, {"order": "spins opposed in all of the Fe–Fe pairs at 4.73 Å and half at 6.22 Å", "energy_meV_per_magnetic_atom": -0.8}, {"order": "parallel spins", "energy_meV_per_magnetic_atom": 0}]}, "ground_state": {"method": "r²SCAN+U+rVV10", "program": "dft", "energy_above_hull_meV_per_atom": 65}, "notes_on_the_results": {"notes": ["By their coarse meshes of k-points, the list's energies can be several meV off.", "The lowest orders that were compared lie within 1 meV per magnetic atom of each other, so in this method the crystal would order only below about 10 K, if at all, unless other pairs of spins couple more strongly.", "The crystal's relaxation moved far from the starting structure.", "Spins are opposed in all of the Fe–Fe pairs at 4.73 Å and in all at 6.22 Å. The spins form alternating (001) layers, 3.1 Å apart.", "This is the lowest state found from 15 collinear starts. The list's distances and energies, per Fe, are from rougher runs with fewer k-points, on the structure relaxed from parallel spins. With the full k-points, and relaxed only where that promised a gain, this state lies 0.9 meV per Fe below parallel spins. Relaxing this order promised next to no gain, so its structure is the one to which the parallel start relaxed. The list leaves out further states, from −0.7 up."]}}